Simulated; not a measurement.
{"series": "Ti in place of C at the dislocations of diamond", "what_changes": "the dislocation", "about": "These values are gathered from the members' own records, and the series may have further members that aren't given here. A pair of members is compared in the methods that have both. The methods disagree on it if two put it in opposite orders, each by more than any stated margin, and it's otherwise too close to tell if one is within that margin. Signs are counted likewise. A percentage is null where the mean size is within the margin. Agreement between methods doesn't show that they're right.", "quantities": [{"quantity": "the binding energy at the best place found, with the Fermi level at mid-gap unless a note says otherwise, in eV (positive for attraction)", "methods_and_checks": ["Plane-wave PAW DFT, on periodic arrays of dislocations 1 to 4 nm apart. r²SCAN relaxed the structures, and the other methods are single points. This kind of calculation missed its small check against measurements. In Si, r²SCAN binds neutral O 44% and neutral B 90% more strongly than measured, and neutral Au 53% more weakly, though measurements average over sites. A weaker check of sites, mostly against images of nitride alloys, passed with 9 of 10: in eight cases in GaN, AlN and diamond (four from one experiment) r²SCAN puts the solute on the observed side of the core, as its size alone would, and in GaN it picks the dislocation that gathers more Al, but not the one that gathers more Mg. Binding energies in other hosts, and the charge levels, are unchecked."], "members": [{"member": "30° Shockley partial", "r²SCAN": 3.88, "HSE06": 3.89, "dielectric-dependent r²SCAN hybrid": 3.96}, {"member": "90° Shockley partial (double period)", "note": "Its charge is −1 at the core and 0 in the perfect crystal. Its record lists doubts.", "r²SCAN": 4.62, "HSE06": 4.45, "dielectric-dependent r²SCAN hybrid": 4.71}, {"member": "Frank partial of interstitial type", "r²SCAN": 7.26, "HSE06": 7.17, "dielectric-dependent r²SCAN hybrid": 7.29}, {"member": "perfect 60° dislocation (glide set)", "note": "Its charge is −1 at the core and 0 in the perfect crystal.", "r²SCAN": 6.83, "HSE06": 6.69, "dielectric-dependent r²SCAN hybrid": 6.96}, {"member": "Lomer edge dislocation", "note": "Its record lists doubts.", "r²SCAN": 6.96, "HSE06": 7.02, "dielectric-dependent r²SCAN hybrid": 7.12}], "agreement": {"margin": 0.03, "all methods": {"on_each_member's_sign": {"agree": 5, "disagree": 0}, "on_each_pair's_order": {"agree": 10, "disagree": 0}}, "HSE06 against r²SCAN": {"on_each_member's_sign": {"agree": 5, "disagree": 0}, "on_each_pair's_order": {"agree": 10, "disagree": 0}, "mean_difference": -0.066, "mean_absolute_difference_as_percent_of_the_mean_size": 1.6, "mean_absolute_difference_in_changes_between_members_as_percent_of_their_mean_size": 6.7}, "dielectric-dependent r²SCAN hybrid against r²SCAN": {"on_each_member's_sign": {"agree": 5, "disagree": 0}, "on_each_pair's_order": {"agree": 10, "disagree": 0}, "mean_difference": 0.098, "mean_absolute_difference_as_percent_of_the_mean_size": 1.7, "mean_absolute_difference_in_changes_between_members_as_percent_of_their_mean_size": 3.4}}}]}